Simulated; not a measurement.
{"formula": "BaTeS2", "space_group": "Imm2", "property": "phonon spectrum", "method": {"name": "harmonic phonons by finite displacements in r²SCAN+rVV10", "program": "Our DFT code for the forces and phonopy 4.13 for the interpolation, with our own scripts for the force constants and sums", "known_error": "In our tests of r²SCAN, 11 of 136 crystals with a measured structure had an imaginary mode, and in 7 crystals whose lowest mode was at 20i to 73i cm⁻¹, VASP's lay within 9 cm⁻¹ of it."}, "notes": ["The LO–TO splitting is from Born charges and ε∞ found by perturbation theory in our DFT code with r²SCAN.", "The optical frequencies at Γ are without the shift of the longitudinal modes.", "The zone's boundary is listed only where a wave doubles the cell.", "A negative frequency is an imaginary one.", "Wavevectors q are in the reciprocal axes of the conventional cell. After ≡ comes the shortest equivalent one.", "The values leave out spin–orbit coupling.", "The remaining notes are on the crystal's structure and ground state.", "Without spin–orbit coupling, a narrow gap in r²SCAN+rVV10 of a compound of Sb, Te, Hg or Tl can be too wide as well as too narrow."], "caution": "Some of these results are doubtful; see the notes after them.", "structure": {"cell": {"a": 5.018, "b": 8.851, "c": 5.477}, "sites": [["Ba", "2a", 0, 0, 0], ["Te", "2b", 0, 0.5, 0.0164], ["S", "4d", 0, 0.3016, 0.3168]], "relaxed_in": "r²SCAN+rVV10", "starting_structure": "a calculated one from the Alexandria database"}, "values": {"has_imaginary_modes": true, "most_imaginary_frequency_cm-1": -14, "most_imaginary_at": "q = (0, 0, 2/3)", "highest_frequency_cm-1": 358, "optical_frequencies_at_gamma_cm-1": [52, 77, 85, 127, 146, 172, 221, 330, 355], "highest_longitudinal_frequency_at_gamma_cm-1": 358, "frequencies_at_zone_boundary_cm-1": {"q = (0, 0, 1) ≡ (0, 1, 0)": [17, 65, 70, 72, 94, 102, 126, 147, 155, 233, 335, 357], "q = (0, 1/2, 1/2)": [18, 49, 51, 68, 81, 100, 125, 151, 168, 227, 332, 357], "q = (1/2, 0, 1/2)": [23, 48, 59, 79, 83, 108, 131, 143, 167, 220, 329, 357], "q = (1/2, 1/2, 0)": [49, 57, 59, 66, 81, 115, 136, 145, 173, 215, 333, 355]}, "dispersion_cm-1": {"(ζ, 0, 0)": {"ζ = 0": [0, 0, 0, 52, 77, 85, 127, 172, 183, 221, 330, 355], "ζ = 1/4*": [24, 33, 46, 64, 74, 89, 132, 171, 174, 219, 330, 355], "ζ = 1/2*": [48, 57, 58, 74, 77, 109, 134, 154, 166, 219, 330, 355], "ζ = 3/4*": [44, 58, 65, 86, 90, 97, 132, 147, 159, 227, 334, 356], "ζ = 1": [17, 65, 70, 72, 94, 102, 126, 147, 155, 233, 335, 357]}, "(0, ζ, 0)": {"ζ = 0": [0, 0, 0, 52, 78, 85, 127, 146, 193, 221, 352, 355], "ζ = 1/4*": [12, 21, 34, 54, 79, 88, 126, 146, 188, 223, 348, 357], "ζ = 1/2*": [17, 41, 61, 61, 82, 94, 126, 147, 174, 227, 342, 357], "ζ = 3/4*": [17, 57, 69, 70, 90, 100, 126, 147, 160, 231, 337, 357], "ζ = 1": [17, 65, 70, 72, 94, 102, 126, 147, 155, 233, 335, 357]}, "(0, 0, ζ)": {"ζ = 0": [0, 0, 0, 52, 77, 102, 127, 146, 172, 236, 330, 358], "ζ = 1/4*": [27, 31, 38, 43, 78, 99, 126, 148, 170, 235, 330, 358], "ζ = 1/2*": [-2, 55, 57, 66, 84, 92, 125, 150, 164, 232, 331, 357], "ζ = 2/3": [-14, 64, 66, 73, 89, 91, 126, 149, 160, 232, 333, 357], "ζ = 3/4*": [-11, 67, 69, 71, 91, 96, 126, 148, 158, 232, 334, 357], "ζ = 1": [17, 65, 70, 72, 94, 102, 126, 147, 155, 233, 335, 357]}}, "density_of_states": {"bin_width_cm-1": 20, "percent_of_modes": [1, 7, 13, 15, 11, 3, 8, 9, 8, 0, 3, 6, 0, 0, 0, 0, 8, 9], "percent_imaginary": 0.1}, "mean_frequency_cm-1": null, "zero_point_energy_meV_per_atom": null, "vibrational_entropy_J_per_K_mol_atoms": null, "isochoric_heat_capacity_J_per_K_mol_atoms": null}, "ground_state": {"method": "r²SCAN+rVV10", "program": "our DFT code", "energy_above_hull_meV_per_atom": 62, "magnetic_order": "none"}, "notes_on_the_results": {"notes": ["The force constants are from frozen waves at 10 distinct wavevectors, on a superlattice that is at least 10 Å across. One more wave was calculated, where the interpolation was imaginary.", "There are imaginary modes at 1 of the 11 wavevectors that were calculated. The lowest calculated mode is 14i cm⁻¹ at q = (0, 0, 2/3). It has 58% of its kinetic energy on Te, 27% on Ba and 15% on S, and moves the atoms mostly along a. Te moves furthest. So the crystal would probably distort at 0 K, unless zero-point motion prevents it. Heat can make such a structure stable, which harmonic phonons can't show.", "The sums over the modes don't count as values, since they need every mode to be real. With every imaginary mode, which is 0.1% of all, taken as a real one of the same size, the sums over the zone give a mean frequency of 146 cm⁻¹, a zero-point energy of 27.1 meV per atom, and at 298 K an entropy of 41.0 and a heat capacity of 23.5 J/(K·mol of atoms). The lowest gap in the spectrum runs from 115 to 125 cm⁻¹.", "The dispersion's lines are in the reciprocal axes of the conventional cell, and run from Γ up to the wave that doubles the primitive cell. A point with * is interpolated, which is least sure for the lowest branches, and can make a real mode imaginary. At ζ = 0 the longitudinal modes have their shift for that direction. A mode with * that lies below the lowest calculated one may be the interpolation's own error. Here the interpolation may well make the lowest modes too soft.", "The remaining notes are on the crystal's structure and ground state.", "The crystal's relaxation moved far from the starting structure.", "The crystal's relaxation began in space group Cm with 4 atoms in the primitive cell, and ended within 0.03 Å of the higher symmetry of space group Imm2."]}, "run_times": {"this_property": ["Our DFT code, r²SCAN+rVV10 single point, 10 runs (4 atoms): from 7 s (216 k-points) to 20 s (6×6×6 k-mesh) on 4 vCPUs, summing to 2.4 min.", "Our DFT code, r²SCAN+rVV10 single point, 64 runs: from 8 s (8 atoms, 108 k-points) to 43 s (24 atoms, 36 k-points) on 16 vCPUs (Intel Xeon), summing to 21 min.", "Our DFT code, r²SCAN DFPT permittivity and Born charges with their ground state (4 atoms, 180 k-points, 720-point k-mesh for the field's response in a reduced basis, 1,920-point k-mesh for the sum of the electric susceptibility): 2.3 min on 16 vCPUs (Intel Xeon).", "phonopy, phonon spectrum and thermal properties from given force constants (4 atoms): 2 s on 4 vCPUs (AMD EPYC).", "phonopy, phonon density of states from given force constants (4 atoms): 2 s on 4 vCPUs (AMD EPYC).", "phonopy, phonon dispersion from given force constants (4 atoms): 1 s on 4 vCPUs (AMD EPYC).", "Together these used 6.3 vCPU-hours."]}}